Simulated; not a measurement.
{"formula": "BAs", "space_group": "F-43m", "property": "the elastic constants, and the bulk, shear and Young's moduli, in a hybrid", "method": {"name": "small strains in a hybrid, starting from the crystal as relaxed in PBE0", "program": "dft", "run_in": "PBE0", "as_run": ["The DFT code strained the relaxed crystal in PBE0. Its stresses are corrected for a coarse k-mesh by runs of r²SCAN."], "in_general": "The crystal is strained slightly along each independent direction, in the hybrid that relaxed it and its own magnetic order. Each cell's atoms are relaxed on a coarse k-mesh, and r²SCAN's change of stress on a fine one corrects for that, except in a magnetic or correlated insulator, or where a strain nearly closes r²SCAN's gap. The moduli are Hill's means at 0 K. The DFT code relaxes the crystal and each strained cell's atoms, and gives the stresses. Our own scripts combine them and fit the constants."}, "notes": ["The DFT code strained the relaxed crystal in PBE0. Its stresses are corrected for a coarse k-mesh by runs of r²SCAN."], "values": {"bulk_modulus_in_GPa": 146, "shear_modulus_in_GPa": 140, "Young's_modulus_in_GPa": 319}, "structure": {"cell": {"a": 4.771}, "sites": [["B", "4a", 0, 0, 0], ["As", "4c", 0.25, 0.25, 0.25]], "relaxed_in": "PBE0", "starting_structure": "a measured one from the Crystallography Open Database"}, "notes_on_the_results": {"notes": ["Elastic constants in GPa (atoms relaxed under strains of about 1%): C₁₁ = 297, C₁₂ = 71.1, C₄₄ = 162.", "A polycrystal, by Hill's mean: bulk modulus 146 GPa, shear modulus 140 GPa, Young's modulus 319 GPa, Poisson's ratio 0.14.", "Held at the hybrid's lattice and not its own, and with its atoms relaxed, r²SCAN gives a bulk modulus of 146 GPa and a shear modulus of 139 GPa."]}, "run_times": {"this_calculation": ["r²SCAN relaxation in a fixed cell for the elastic constants, 3 runs (2 atoms, 9×9×9 k-mesh): from 2 s (1 step) to 9 s (3 steps) on 4 vCPUs, summing to 18 s.", "PBE0 relaxation in a fixed cell for the elastic constants, 2 runs (2 atoms, 6×6×6 k-mesh, 2 steps): 7 to 12 s each on 16 vCPUs (AMD EPYC).", "r²SCAN single point for the elastic constants, 4 runs (2 atoms): from 1 s (6×6×6 k-mesh) to 5 s (9×9×9 k-mesh) on 4 vCPUs, summing to 8 s.", "Together these used 6.8 vCPU-minutes."]}}